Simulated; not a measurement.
{"formula": "Cu2NiGeO4", "space_group": "P2/m", "property": "refractive index and optical absorption", "method": {"name": "r²SCAN+U by independent particles, moved to HSE06's gap, without excitons, local fields, phonons or spin–orbit coupling", "program": "dft", "known_error": "We have no test on magnets, and in our tests on 54 other crystals with direct gaps over 1.2 eV, it missed the refractive index measured below the gap by 3% on average."}, "notes": ["In a magnet one shift for all transitions is crude, and those within an ion's own shell, which colour many such crystals, are missing.", "The onsets share the error of HSE06's gap. In our tests on 44 magnetic insulators of 3d metals, HSE06 missed the measured gap, mostly an edge of absorption, by 0.7 eV on average, and was usually too wide.", "The remaining notes are on the crystal's structure and ground state.", "r²SCAN binds monovalent Cu in oxides too weakly against divalent Cu and the metal, by about 0.1 eV for each Cu atom in our test against measurement. So it makes Cu₂O unstable against CuO and Cu, though the real one is stable.", "In our tests on oxides of divalent Mn or Ni, the gap in r²SCAN with a U was mostly too narrow, by up to 1.8 eV.", "r²SCAN+U can choose the wrong magnetic order, or give one to a crystal that really has none."], "values": {"refractive_index_at_long_wavelengths": 2.25, "electronic_permittivity": 5.05, "refractive_index_at_589_nm": 2.36, "refractive_index_at_589_nm_by_polarisation": {"perpendicular to the ab plane": 2.15, "along b": 2.45, "along a": 2.47}, "birefringence_at_long_wavelengths": 0.242, "birefringence_at_589_nm": 0.318, "abbe_number": null, "onset_of_direct_absorption_at_1_per_μm_eV": 3.29, "onset_above_band_gap_eV": 0.98, "onset_of_direct_absorption_at_10_per_μm_eV": 3.78, "direct_absorption_at_589_nm_per_μm": 0, "efficiency_of_an_ideal_solar_cell_0.5_μm_thick_by_direct_absorption_percent": 3.0}, "structure": {"cell": {"a": 5.168, "b": 2.938, "c": 5.985, "beta": 108.31}, "sites": [["Cu", "1a", 0, 0, 0], ["Cu", "1e", 0.5, 0.5, 0], ["Ni", "1f", 0, 0.5, 0.5], ["Ge", "1g", 0.5, 0, 0.5], ["O", "2m", 0.1328, 0, 0.3251], ["O", "2n", 0.4137, 0.5, 0.6767]], "relaxed_in": "r²SCAN+U (U = 2.4 eV on Ni)", "starting_structure": "a guess, made by putting other elements into another crystal's structure, and relaxing or resizing it with learned potentials"}, "ground_state": {"method": "r²SCAN+U", "program": "dft", "energy_above_hull_meV_per_atom": 6, "magnetic_order": "antiferromagnetic"}, "notes_on_the_results": {"notes": ["Every transition is moved up by 1.17 eV, which makes the least direct gap 2.45 eV, as in HSE06. The band gap in HSE06 is 2.31 eV, and without phonons nothing is absorbed between the two.", "The transition across r²SCAN+U's least direct gap is forbidden or nearly so: its Kane energy 2|p|²/m is under 0.01 eV. The first transition at that point whose mean Kane energy is 1 eV or more lies 1.82 eV higher.", "Direct absorption that is under 1 per μm, but can still matter in a thick piece, begins at the least direct gap of 2.45 eV.", "Some polarisation reaches 1 per μm at 3.07 eV, and at 3.87 eV all of them do, a spread of 0.80 eV. The first polarisation lies at 14° from a and the last nearly perpendicular to the ab plane, 78° apart.", "Up to 9 eV, the mean ε₂, smoothed, has a peak of 8.3 at 5.1 eV.", "The mean index rises by 0.0970 from 656 to 486 nm, for an Abbe number of 14.0, which doesn't count, since the crystal absorbs at or near those wavelengths.", "Sunlight (AM1.5G) offers 8.8 mA/cm² above the band gap of 2.31 eV, of which a film 500 nm thick on a mirror, with no reflection at its front, absorbs 1.7 by direct transitions. With only the radiative loss of a perfect absorber with that gap, a film's efficiency would be 3.0%."]}, "run_times": {"this_property": ["HSE06 single point with band energies (16 atoms, 48 k-points, bands at 5 k-points, spin-polarised): 63 s on 16 vCPUs (AMD EPYC).", "r²SCAN+U single point with independent-particle optics, 2 runs (16 atoms, 216 k-points, spin-polarised): 28 s (1 k-point for the optics, 31 empty bands) and 15 min (52 empty bands) on 16 vCPUs (AMD EPYC).", "Together these used 4.3 vCPU-hours."]}}